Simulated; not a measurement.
{"material": "C2/m CuAl(001) on Pm-3m HfRu(111)", "family": "joints between two conductors", "design": {"substrate": "HfRu", "film": "CuAl", "fit": 1}, "method": "One abrupt interface between two stoichiometric slabs in vacuum, at 0 K, with the film strained to the substrate. Indices are on the axes of each space group's standard setting. Each crystal was relaxed beforehand in r²SCAN+rVV10 in VASP. The learned potential PET-MAD ranked its faces and endings, and with D3 chose the arrangement, and but for magnetic metals and some other magnets set the film's thinning and inner displacements and each slab's far face, which DFT holds as they are. r²SCAN+rVV10 in our DFT code (PAW, 480 eV, dipole correction) relaxed up to 6 Å on each side of the interface, and the same atoms of each slab alone, for up to three pairs of endings. The values are those of the pair with the highest work of separation less the cost of its two cuts, which is the potential's less what the bare slabs gain in DFT.", "check_against_measurements": {"summary": "The works were compared with published values for 30 pairs. The 6 pairs of solid elements, whose values rest on estimated surface energies, were 0.27 J/m² off (root mean square), but the 24 of a metal on a carbide, nitride or boride, mostly measured as liquid drops and then raised by 28% (the median by which the solid metals' calculated surface energies exceed their liquids' measured surface tensions), were 1.3 J/m² too high on average, and their differences hardly beat predicting none (1.15 against 1.26 J/m²). The work functions of 41 faces, nearly all of elements, were 0.31 eV off, and 0.11 eV too low on average. Works between other compounds, and the distance, are unchecked. About a fifth of the library was added after this comparison: most of its magnets, ordered alloys and semimetals, every crystal of over 24 atoms, and those with Pr, Nd or a noble gas.", "properties": {"work of separation": {"bar": "missed, with an error in a change of 1.18 J/m², against a bar of 0.45 and 1.44 for predicting no change", "least_change_taken_as_resolved": "1.45 J/m²"}, "contact potential": {"bar": "missed, with an error in a change of 0.41 eV, against a bar of 0.30 and 0.82 for predicting no change", "least_change_taken_as_resolved": "0.45 eV"}}}, "warnings": ["Nothing tests how far the two crystals would react in time, or whether this interface could be grown. Other faces, endings or oxygen contents can give very different values."], "caution": "Some of these results are doubtful; see the notes after them.", "substrate": {"formula": "HfRu", "space_group": "Pm-3m", "lattice_lengths_A": [3.219, 3.219, 3.219], "face": "(111)", "cells_in_the_ending": 1, "outer_planes_before_relaxing": "Ru, Hf at 0.9 Å, Ru at 1.9 Å, Hf at 2.8 Å", "on_the_relaxed_bare_face": "each element's outermost atom lies at a depth of 0.0 Å for Ru and 0.7 Å for Hf", "bare_work_function_eV": 4.19}, "film": {"formula": "CuAl", "space_group": "C2/m", "lattice_lengths_A": [11.932, 4.062, 6.834], "face": "(001)", "cells_in_the_ending": 1, "outer_planes_before_relaxing": "CuAl₂, Cu₂ at 1.3 Å, Al₂ at 2.7 Å", "on_the_relaxed_bare_face": "each element's outermost atom lies at a depth of 0.0 Å for Al and 0.0 Å for Cu", "note": "The lattice lengths are the unstrained crystal's, and the bare levels the strained film's.", "bare_work_function_eV": 3.92}, "fit": "4 cells of CuAl(001) on 5 of HfRu(111), with [010] along [1-21], in 89.8 Å² and 190 atoms; the film is strained by −2.9% and −4.6% in the plane and +3.6% along its normal", "values": {"work_of_separation_J_per_m2": 4.5, "shortest_distance_across_A": 2.46, "contact_potential_eV": -0.28}, "standard_errors": {}, "definitions": {"work_of_separation_J_per_m2": "The energy to part the interface into two relaxed slabs, with the film still strained.", "shortest_distance_across_A": "The shortest distance between an atom of the substrate and one of the film.", "contact_potential_eV": "The film's work function less the substrate's, on the bare faces that join."}, "search": ["the learned potential PET-MAD, with D3's dispersion, relaxed 64 placings of 6 pairs of endings, and has a work of separation of 4.68 J/m² for this one", "HfRu ends, before relaxing and in one cell of its face, in Ru, Hf at 0.9 Å, Ru at 1.9 Å, Hf at 2.8 Å", "CuAl ends, before relaxing and in one cell of its face, in CuAl₂, Cu₂ at 1.3 Å, Al₂ at 2.7 Å"], "other_endings": ["in the same DFT with CuAl ending in Cu₂, Al₂ at 1.4 Å, Al at 1.7 Å, Cu₂ at 3.0 Å, which ranks 0.38 J/m² behind: contact potential +0.19 eV and work of separation 4.12 J/m², with a bare work function of 4.38 eV for CuAl and Al–Ru nearest across (its joined cell's furthest atom, of Cu, moved 3.04 Å; less sure, for a rearranged joined cell, a rearranged bare slab and the start of a reaction or of mixing)", "in the same DFT with CuAl ending in Cu₂, CuAl₂ at 1.3 Å, Cu₂ at 2.7 Å, which ranks 0.46 J/m² behind: contact potential +0.63 eV and work of separation 4.10 J/m², with a bare work function of 4.82 eV for CuAl and Al–Ru nearest across (its joined cell's furthest atom, of Cu, moved 2.43 Å; less sure, for a rearranged joined cell and the start of a reaction or of mixing)"], "bonding": "shortest distance across 2.46 Å (Al–Ru, the film's atom first); contacts within 1.17 times their covalent radii and 0.7 Å of both atoms' shortest: Al–Ru 25.6 per nm² at 2.46–3.00 Å, Cu–Ru 11.1 per nm² at 2.49–3.11 Å, Cu–Hf 5.6 per nm² at 2.68–3.33 Å, Al–Hf 18.9 per nm² at 2.86–3.20 Å", "structure": {"cell_A": [[0.0, 7.886, 0.0], [-11.382, -3.943, 0.0], [0.0, 0.0, 43.2]], "symbols": "Hf Ru Hf Ru Hf Ru Hf Ru Hf Ru Hf Ru Hf Ru Hf Ru Hf Ru Hf Ru Hf Ru Hf Ru Hf Ru Hf Ru Hf Ru Hf Ru Hf Ru Hf Ru Hf Ru Hf Ru Hf Ru Hf Ru Hf Ru Hf Ru Hf Ru Hf Ru Hf Ru Hf Ru Hf Ru Hf Ru Hf Ru Hf Ru Hf Ru Hf Ru Hf Ru Cu Cu Al Al Al Cu Cu Al Cu Al Cu Cu Al Al Al Cu Cu Al Cu Al Cu Cu Al Al Al Cu Cu Al Cu Al Cu Cu Al Al Al Cu Cu Al Cu Al Cu Cu Al Al Al Cu Cu Al Cu Al Cu Cu Al Al Al Cu Cu Al Cu Al Cu Cu Al Al Al Cu Cu Al Cu Al Cu Cu Al Al Al Cu Cu Al Cu Al Cu Cu Al Al Al Cu Cu Al Cu Al Cu Cu Al Al Al Cu Cu Al Cu Al Cu Cu Al Al Al Cu Cu Al Cu Al Cu Cu Al Al Al Cu Cu Al Cu Al", "substrate_atoms": 70, "positions_from_the_learned_potential_A": [[-9.1, 2.63, 6.94], [-6.83, 1.31, 7.86], [-9.1, -0.0, 8.62], [-9.11, 2.63, 9.6], [-6.83, 1.31, 10.54], [-9.11, -0.0, 11.48], [-9.11, 2.63, 12.43], [-6.83, 1.31, 13.36], [-9.12, 0.01, 14.29], [-9.12, 2.63, 15.22], [-6.82, 1.34, 16.15], [-9.12, 0.04, 17.06], [-9.11, 2.65, 18.13], [-6.8, 1.3, 18.87], [-4.55, 2.63, 6.94], [-2.27, 1.31, 7.86], [-4.55, -0.0, 8.62], [-4.55, 2.63, 9.6], [-2.28, 1.31, 10.54], [-4.55, -0.0, 11.48], [-4.55, 2.63, 12.43], [-2.28, 1.31, 13.36], [-4.54, 0.0, 14.3], [-4.53, 2.62, 15.22], [-2.27, 1.33, 16.21], [-4.55, 0.0, 17.04], [-4.5, 2.61, 18.17], [-2.31, 1.29, 18.93], [-6.83, -1.32, 6.94], [-4.55, 5.26, 7.86], [-6.83, 3.94, 8.62], [-6.83, -1.32, 9.6], [-4.55, 5.26, 10.54], [-6.83, 3.94, 11.48], [-6.83, -1.31, 12.43], [-4.55, 5.26, 13.36], [-6.83, 3.94, 14.27], [-6.83, -1.31, 15.19], [-4.54, 5.24, 16.15], [-6.82, 3.92, 16.97], [-6.85, -1.3, 17.95], [-4.63, 5.23, 18.83], [-11.38, -1.32, 6.94], [-9.1, -2.63, 7.86], [-11.38, 3.94, 8.62], [-11.38, -1.32, 9.6], [-9.11, -2.63, 10.54], [-11.38, 3.94, 11.48], [0.0, 2.63, 12.43], [-9.11, -2.63, 13.36], [-0.01, -0.0, 14.3], [-0.01, 2.64, 15.24], [-9.14, -2.63, 16.14], [-0.01, 0.01, 17.07], [-11.35, -1.31, 18.21], [-9.1, -2.62, 18.76], [-2.27, 6.57, 6.94], [-11.38, 1.31, 7.86], [-2.28, 3.94, 8.62], [-2.28, 6.57, 9.6], [-11.38, 1.31, 10.54], [-2.28, 3.94, 11.48], [-2.28, 6.57, 12.43], [-11.38, 1.31, 13.36], [-2.27, 3.94, 14.3], [-2.27, 6.57, 15.23], [-11.38, 1.31, 16.21], [-2.27, 3.94, 17.1], [-2.29, 6.58, 18.08], [-0.03, 5.3, 18.94], [-11.22, 0.25, 36.26], [-1.44, 2.22, 36.23], [-9.11, 0.25, 34.96], [-10.94, -1.72, 34.87], [-1.59, 4.2, 34.6], [-9.27, -1.72, 33.22], [-10.85, 0.25, 33.22], [-2.92, 2.22, 31.91], [-1.52, 4.19, 31.88], [-0.13, 2.23, 31.88], [-9.29, -1.72, 30.58], [-10.86, 0.26, 30.52], [-1.47, 4.18, 29.22], [-9.07, 0.25, 29.0], [-10.99, -1.71, 28.79], [-1.6, 2.22, 27.48], [-3.16, 4.2, 27.42], [-0.96, 4.2, 26.11], [-10.93, -1.72, 26.1], [-9.53, 0.25, 26.08], [-1.65, 2.26, 24.76], [-3.11, 4.2, 24.74], [-10.94, -1.6, 23.43], [-1.62, 4.1, 22.81], [-9.02, 0.41, 22.82], [-11.05, 0.08, 21.39], [-1.18, 2.05, 21.25], [-9.73, -1.99, 21.03], [-10.1, 2.25, 20.95], [-2.04, 3.92, 19.68], [-5.53, 2.22, 36.26], [-7.13, 0.25, 36.23], [-3.42, 2.22, 34.96], [-5.25, 0.25, 34.87], [-7.29, 2.22, 34.6], [-3.58, 0.25, 33.22], [-5.15, 2.22, 33.22], [-8.61, 0.25, 31.91], [-7.21, 2.22, 31.88], [-5.82, 0.25, 31.88], [-3.6, 0.25, 30.58], [-5.17, 2.23, 30.52], [-7.16, 2.21, 29.22], [-3.38, 2.22, 29.0], [-5.29, 0.26, 28.79], [-7.29, 0.25, 27.48], [-8.85, 2.23, 27.42], [-6.65, 2.22, 26.11], [-5.24, 0.25, 26.1], [-3.84, 2.22, 26.08], [-7.34, 0.22, 24.71], [-8.82, 2.19, 24.75], [-5.18, 0.05, 23.47], [-6.69, 2.18, 23.33], [-3.56, 2.24, 23.08], [-5.18, 1.82, 21.18], [-6.85, 0.21, 21.6], [-4.7, -0.09, 19.6], [-3.06, 6.06, 20.56], [-7.8, 2.25, 20.92], [-11.22, -3.69, 36.26], [-1.44, 6.17, 36.23], [-9.11, 4.19, 34.96], [-10.94, 2.22, 34.87], [-1.59, 0.25, 34.6], [-9.27, 2.22, 33.22], [-10.85, -3.69, 33.22], [-2.92, 6.17, 31.91], [-1.52, 0.25, 31.88], [-0.13, 6.17, 31.88], [-9.29, 2.22, 30.58], [-10.86, -3.68, 30.52], [-1.47, 0.24, 29.22], [-9.07, 4.2, 29.0], [-10.99, 2.23, 28.79], [-1.6, 6.16, 27.48], [-3.16, 0.26, 27.42], [-0.96, 0.25, 26.11], [-10.93, 2.22, 26.1], [-9.53, 4.2, 26.08], [-1.61, 6.16, 24.79], [-3.18, 0.26, 24.79], [-10.92, 2.14, 23.5], [-1.43, 0.34, 23.26], [-8.9, 3.94, 22.95], [-10.96, -3.67, 21.99], [-1.03, 6.24, 21.57], [-9.04, 0.12, 19.63], [-7.35, -1.79, 20.49], [-0.1, 0.02, 19.61], [-5.53, -1.72, 36.26], [-7.13, 4.2, 36.23], [-3.42, 6.17, 34.96], [-5.25, 4.2, 34.87], [-7.29, -1.72, 34.6], [-3.58, 4.19, 33.22], [-5.15, -1.72, 33.22], [-8.61, 4.19, 31.91], [-7.21, -1.72, 31.88], [-5.82, 4.2, 31.88], [-3.6, 4.19, 30.58], [-5.17, -1.71, 30.52], [-7.16, -1.73, 29.22], [-3.38, 6.17, 29.0], [-5.29, 4.21, 28.79], [-7.29, 4.19, 27.48], [-8.85, -1.71, 27.42], [-6.65, -1.72, 26.11], [-5.24, 4.19, 26.1], [-3.84, 6.17, 26.08], [-7.33, 4.21, 24.73], [-8.89, -1.71, 24.77], [-5.16, 4.58, 23.68], [-7.3, -1.7, 23.03], [-3.2, 6.24, 23.01], [-5.23, -1.66, 21.68], [-6.67, 4.14, 21.88], [-4.31, 4.03, 21.04], [-3.04, 0.43, 21.39], [-6.76, 4.0, 19.4]], "relaxed_positions_A": [[-9.1, 2.63, 6.94], [-6.83, 1.31, 7.86], [-9.1, -0.0, 8.62], [-9.11, 2.63, 9.6], [-6.83, 1.31, 10.54], [-9.11, -0.0, 11.48], [-9.11, 2.63, 12.43], [-6.83, 1.31, 13.36], [-9.11, 0.01, 14.29], [-9.12, 2.62, 15.2], [-6.82, 1.33, 16.15], [-9.12, 0.02, 17.03], [-9.12, 2.64, 18.12], [-6.8, 1.32, 18.86], [-4.55, 2.63, 6.94], [-2.27, 1.31, 7.86], [-4.55, -0.0, 8.62], [-4.55, 2.63, 9.6], [-2.28, 1.31, 10.54], [-4.55, -0.0, 11.48], [-4.55, 2.63, 12.43], [-2.28, 1.31, 13.36], [-4.54, 0.01, 14.29], [-4.54, 2.62, 15.21], [-2.27, 1.32, 16.2], [-4.56, -0.0, 17.03], [-4.51, 2.6, 18.16], [-2.32, 1.3, 18.88], [-6.83, -1.32, 6.94], [-4.55, 5.26, 7.86], [-6.83, 3.94, 8.62], [-6.83, -1.32, 9.6], [-4.55, 5.26, 10.54], [-6.83, 3.94, 11.48], [-6.83, -1.31, 12.43], [-4.55, 5.26, 13.36], [-6.83, 3.94, 14.27], [-6.83, -1.32, 15.19], [-4.55, 5.24, 16.13], [-6.82, 3.92, 16.96], [-6.85, -1.31, 18.0], [-4.62, 5.23, 18.8], [-11.38, -1.32, 6.94], [-9.1, -2.63, 7.86], [-11.38, 3.94, 8.62], [-11.38, -1.32, 9.6], [-9.11, -2.63, 10.54], [-11.38, 3.94, 11.48], [0.0, 2.63, 12.43], [-9.11, -2.63, 13.36], [-0.01, -0.01, 14.29], [-0.01, 2.63, 15.23], [-9.13, -2.63, 16.12], [-0.0, -0.01, 17.04], [-11.36, -1.32, 18.19], [-9.1, -2.65, 18.73], [-2.27, 6.57, 6.94], [-11.38, 1.31, 7.86], [-2.28, 3.94, 8.62], [-2.28, 6.57, 9.6], [-11.38, 1.31, 10.54], [-2.28, 3.94, 11.48], [-2.28, 6.57, 12.43], [-11.38, 1.31, 13.36], [-2.27, 3.94, 14.29], [-2.28, 6.57, 15.21], [-11.39, 1.3, 16.19], [-2.28, 3.94, 17.05], [-2.3, 6.57, 18.07], [-0.03, 5.28, 18.88], [-11.21, 0.23, 36.34], [-1.43, 2.21, 36.3], [-9.1, 0.23, 35.03], [-10.93, -1.74, 34.95], [-1.58, 4.18, 34.67], [-9.26, -1.74, 33.29], [-10.83, 0.23, 33.3], [-2.91, 2.2, 31.99], [-1.51, 4.18, 31.95], [-0.12, 2.21, 31.96], [-9.28, -1.74, 30.66], [-10.85, 0.24, 30.59], [-1.46, 4.17, 29.3], [-9.06, 0.24, 29.08], [-10.97, -1.73, 28.86], [-1.58, 2.2, 27.56], [-3.15, 4.18, 27.5], [-0.94, 4.18, 26.18], [-10.92, -1.74, 26.17], [-9.52, 0.23, 26.16], [-1.61, 2.25, 24.84], [-3.11, 4.18, 24.79], [-10.91, -1.64, 23.43], [-1.61, 4.08, 22.87], [-9.01, 0.39, 22.85], [-11.06, 0.09, 21.45], [-1.18, 2.04, 21.24], [-9.87, -2.0, 20.97], [-10.13, 2.22, 20.92], [-2.06, 3.91, 19.66], [-5.52, 2.21, 36.34], [-7.12, 0.23, 36.3], [-3.41, 2.21, 35.03], [-5.24, 0.24, 34.95], [-7.27, 2.21, 34.67], [-3.57, 0.23, 33.29], [-5.14, 2.21, 33.3], [-8.6, 0.23, 31.99], [-7.2, 2.21, 31.95], [-5.81, 0.24, 31.96], [-3.59, 0.23, 30.66], [-5.16, 2.21, 30.59], [-7.15, 2.19, 29.3], [-3.37, 2.21, 29.08], [-5.28, 0.24, 28.86], [-7.28, 0.23, 27.56], [-8.84, 2.21, 27.5], [-6.63, 2.21, 26.18], [-5.23, 0.23, 26.17], [-3.83, 2.21, 26.16], [-7.32, 0.21, 24.81], [-8.84, 2.18, 24.79], [-5.16, 0.06, 23.45], [-6.75, 2.14, 23.36], [-3.53, 2.22, 23.12], [-5.22, 1.84, 21.23], [-6.87, 0.18, 21.56], [-4.69, -0.07, 19.6], [-3.09, 6.05, 20.58], [-7.83, 2.24, 20.94], [-11.21, -3.71, 36.34], [-1.43, 6.15, 36.3], [-9.1, 4.18, 35.03], [-10.93, 2.21, 34.95], [-1.58, 0.24, 34.67], [-9.26, 2.21, 33.29], [-10.83, -3.71, 33.3], [-2.91, 6.15, 31.99], [-1.51, 0.23, 31.95], [-0.12, 6.15, 31.96], [-9.28, 2.2, 30.66], [-10.85, -3.7, 30.59], [-1.46, 0.22, 29.3], [-9.06, 4.18, 29.08], [-10.97, 2.22, 28.86], [-1.58, 6.14, 27.56], [-3.15, 0.24, 27.5], [-0.94, 0.24, 26.18], [-10.92, 2.2, 26.17], [-9.52, 4.18, 26.16], [-1.6, 6.15, 24.86], [-3.19, 0.24, 24.86], [-10.93, 2.12, 23.5], [-1.45, 0.35, 23.3], [-8.9, 3.93, 22.96], [-10.98, -3.73, 22.01], [-1.05, 6.21, 21.57], [-9.05, 0.11, 19.63], [-7.47, -1.86, 20.59], [-0.1, 0.01, 19.6], [-5.52, -1.74, 36.34], [-7.12, 4.18, 36.3], [-3.41, 6.15, 35.03], [-5.24, 4.18, 34.95], [-7.27, -1.74, 34.67], [-3.57, 4.18, 33.29], [-5.14, -1.74, 33.3], [-8.6, 4.18, 31.99], [-7.2, -1.74, 31.95], [-5.81, 4.18, 31.96], [-3.59, 4.17, 30.66], [-5.16, -1.73, 30.59], [-7.15, -1.75, 29.3], [-3.37, 6.15, 29.08], [-5.28, 4.19, 28.86], [-7.28, 4.17, 27.56], [-8.84, -1.73, 27.5], [-6.63, -1.74, 26.18], [-5.23, 4.18, 26.17], [-3.83, 6.15, 26.16], [-7.31, 4.19, 24.79], [-8.89, -1.72, 24.82], [-5.14, 4.52, 23.7], [-7.29, -1.7, 23.09], [-3.19, 6.22, 23.04], [-5.25, -1.69, 21.68], [-6.66, 4.1, 21.92], [-4.32, 4.01, 21.03], [-3.07, 0.43, 21.42], [-6.76, 3.99, 19.42]], "largest_force_eV_per_A": 0.019}, "notes_on_the_results": {"warnings": ["The joined cell has rearranged, moving an atom of Al in CuAl by 2.6 Å, and another search could end elsewhere.", "The crystals have begun to react or mix, and the values include that. These atoms have lost at least half of their shortest bonds to their own crystal, and are bonded to the other: 1 Al of CuAl (from Cu to Ru)."]}, "run_times": ["structure search with the learned potential PET-MAD and D3 (190 atoms): 821 s on 16 vCPUs (AMD EPYC).", "r²SCAN+rVV10 relaxation of a slab in our DFT code, 7 runs (70 to 190 atoms): 86 to 960 s each on 16 vCPUs (AMD EPYC, Intel Xeon).", "r²SCAN+rVV10 single point of a slab in our DFT code, 3 runs (190 atoms): 441 to 542 s each on 60 vCPUs (Intel Xeon).", "r²SCAN+rVV10 single point of a slab in our DFT code, 4 runs (70 to 120 atoms): 126 to 281 s each on 16 vCPUs (Intel Xeon)."]}